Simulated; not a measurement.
{"material": "amorphous Ti₀.₇Y₀.₃O₁.₈₅ on 4H-SiC", "family": "amorphous insulators on GaN and silicon carbide", "design": {"channel": "4H-SiC", "host": "Ti", "guest": "Y", "share": 0.3, "nitrogen": 0}, "what": "one periodic stack of amorphous Ti₀.₇Y₀.₃O₁.₈₅ and 4H-SiC(0001), with two interfaces", "formula": "Ti23Y10C120H24O73Si120", "method": "Quenched from the melt with the learned potential PET-MAD, and partly relaxed in r²SCAN with the channel's inner planes held. The barriers use this stack's line-up, HSE06 edges for the channel, and dielectric-dependent PBE0 edges for the vibrating glass. The channel is two mirrored halves, whose backs are capped with hydrogen and face each other across a gap.", "check_against_measurements": {"summary": "Barriers for holes were compared with 18 photoemission values from three groups, mostly of simple oxides on GaN. A change of insulator within one group's values was 0.63 eV off, against 1.03 eV for predicting no change, but among the metal oxides alone it was hardly better than predicting no change. Barriers for electrons failed the same check (1.6 eV off, no better than no change), and oxynitrides, the interface's own dipole and the other properties are unchecked.", "properties": {"barrier for holes": {"bar": "missed, with an error in a change of 0.63 eV, where 0.5 was allowed and predicting no change gives 1.03", "least_change_taken_as_resolved": "0.65 eV"}}, "failed": {"barrier for electrons": "an error in a change of 1.63 eV, against a bar of 0.50 and 1.60 for predicting no change"}}, "known_limit": "Against 12 measured cases on GaN and SiC, ten of this method's conduction edges were within about 0.8 eV, as often high as low. MgO's was about 3 eV too low, and that of an oxide of Al and Ti 1.5 eV too high. So a change in the barrier for electrons between insulators was no better than predicting none.", "caveats": ["By our own rule, a cell is partly crystallised if its cations' strongest Bragg peak is over half a perfect crystal's. Glassy ones have 0.15 to 0.4 of it, and some lie between.", "The hybrid's gaps of these glasses can miss those of real films by about 2 eV either way. Silica's is 9.9 eV against a measured 8.9 (Afanas'ev and Stesmans, 2000), and MgO's barriers on GaN are 2.3 eV for holes and 0.1 for electrons, against a measured 1.2 and 2.8 (Supardan and colleagues, 2019)."], "quench_ps": 13.8, "partly_crystallised": false, "strongest_bragg_peak_of_the_cations": 0.376, "barriers_ev": {"electrons": -0.478, "holes": 2.247}, "r2scan_gap_at_one_k_point_ev": 1.639, "largest_force_left_ev_angstrom": 0.119, "structure_from_learned_potential": {"lattice_angstrom": [[9.228, 5.328, 0.0], [-9.228, 5.328, 0.0], [0.0, 0.0, 42.97]], "sites_fractional": [["Si", 0.9978, 0.5024, 0.6371], ["Si", 0.1633, 0.8373, 0.6396], ["Si", 0.9954, 0.9963, 0.6383], ["Si", 0.1633, 0.3358, 0.6378], ["Si", 0.3324, 0.6671, 0.6378], ["Si", 0.3324, 0.1722, 0.6386], ["Si", 0.5014, 0.5029, 0.6375], ["Si", 0.6608, 0.8359, 0.6379], ["Si", 0.4949, 0.999, 0.6391], ["Si", 0.6651, 0.3367, 0.6388], ["Si", 0.8316, 0.6662, 0.6385], ["Si", 0.8353, 0.1743, 0.6372], ["C", 0.1659, 0.6706, 0.6245], ["C", 0.3306, 0.0022, 0.6242], ["C", 0.1622, 0.1668, 0.6241], ["C", 0.3317, 0.5007, 0.6231], ["C", 0.4961, 0.8347, 0.6227], ["C", 0.4997, 0.3353, 0.6229], ["C", 0.6678, 0.6717, 0.6237], ["C", 0.8312, 0.0027, 0.6239], ["C", 0.6635, 0.1672, 0.6246], ["C", 0.8313, 0.5011, 0.6229], ["C", 0.9976, 0.8326, 0.6232], ["C", 0.9999, 0.3376, 0.6221], ["Si", 0.1667, 0.6678, 0.5797], ["Si", 0.3327, 0.0001, 0.5799], ["Si", 0.1658, 0.1666, 0.5797], ["Si", 0.333, 0.5, 0.5793], ["Si", 0.4993, 0.8336, 0.5792], ["Si", 0.5001, 0.3335, 0.5794], ["Si", 0.6672, 0.6678, 0.5796], ["Si", 0.833, 0.0003, 0.5796], ["Si", 0.6656, 0.1666, 0.5798], ["Si", 0.8327, 0.5001, 0.5792], ["Si", 0.9997, 0.8331, 0.5794], ["Si", 0.0001, 0.3341, 0.5788], ["C", 0.1667, 0.5, 0.5646], ["C", 0.3333, 0.8333, 0.5646], ["C", 0.1667, 1.0, 0.5646], ["C", 0.3333, 0.3333, 0.5646], ["C", 0.5, 0.6667, 0.5646], ["C", 0.5, 0.1667, 0.5646], ["C", 0.6667, 0.5, 0.5646], ["C", 0.8333, 0.8333, 0.5646], ["C", 0.6667, 1.0, 0.5646], ["C", 0.8333, 0.3333, 0.5646], ["C", 0.0, 0.6667, 0.5646], ["C", 0.0, 0.1667, 0.5646], ["Si", 0.1667, 0.5, 0.5206], ["Si", 0.3333, 0.8333, 0.5206], ["Si", 0.1667, 1.0, 0.5206], ["Si", 0.3333, 0.3333, 0.5206], ["Si", 0.5, 0.6667, 0.5206], ["Si", 0.5, 0.1667, 0.5206], ["Si", 0.6667, 0.5, 0.5206], ["Si", 0.8333, 0.8333, 0.5206], ["Si", 0.6667, 1.0, 0.5206], ["Si", 0.8333, 0.3333, 0.5206], ["Si", 0.0, 0.6667, 0.5206], ["Si", 0.0, 0.1667, 0.5206], ["C", 0.1667, 0.6667, 0.5059], ["C", 0.3333, 0.0, 0.5059], ["C", 0.1667, 0.1667, 0.5059], ["C", 0.3333, 0.5, 0.5059], ["C", 0.5, 0.8333, 0.5059], ["C", 0.5, 0.3333, 0.5059], ["C", 0.6667, 0.6667, 0.5059], ["C", 0.8333, 0.0, 0.5059], ["C", 0.6667, 0.1667, 0.5059], ["C", 0.8333, 0.5, 0.5059], ["C", 0.0, 0.8333, 0.5059], ["C", 0.0, 0.3333, 0.5059], ["Si", 0.1667, 0.6667, 0.462], ["Si", 0.3333, 0.0, 0.462], ["Si", 0.1667, 0.1667, 0.462], ["Si", 0.3333, 0.5, 0.462], ["Si", 0.5, 0.8333, 0.462], ["Si", 0.5, 0.3333, 0.462], ["Si", 0.6667, 0.6667, 0.462], ["Si", 0.8333, 0.0, 0.462], ["Si", 0.6667, 0.1667, 0.462], ["Si", 0.8333, 0.5, 0.462], ["Si", 0.0, 0.8333, 0.462], ["Si", 0.0, 0.3333, 0.462], ["C", 1.0, 0.5, 0.4474], ["C", 0.1667, 0.8333, 0.4474], ["C", 0.0, 0.0, 0.4474], ["C", 0.1667, 0.3333, 0.4474], ["C", 0.3333, 0.6667, 0.4474], ["C", 0.3333, 0.1667, 0.4474], ["C", 0.5, 0.5, 0.4474], ["C", 0.6667, 0.8333, 0.4474], ["C", 0.5, 1.0, 0.4474], ["C", 0.6667, 0.3333, 0.4474], ["C", 0.8333, 0.6667, 0.4474], ["C", 0.8333, 0.1667, 0.4474], ["Si", 1.0, 0.5, 0.4034], ["Si", 0.1667, 0.8333, 0.4034], ["Si", 0.0, 0.0, 0.4034], ["Si", 0.1667, 0.3333, 0.4034], ["Si", 0.3333, 0.6667, 0.4034], ["Si", 0.3333, 0.1667, 0.4034], ["Si", 0.5, 0.5, 0.4034], ["Si", 0.6667, 0.8333, 0.4034], ["Si", 0.5, 1.0, 0.4034], ["Si", 0.6667, 0.3333, 0.4034], ["Si", 0.8333, 0.6667, 0.4034], ["Si", 0.8333, 0.1667, 0.4034], ["C", 0.1667, 0.6667, 0.3887], ["C", 0.3333, 0.0, 0.3887], ["C", 0.1667, 0.1667, 0.3887], ["C", 0.3333, 0.5, 0.3887], ["C", 0.5, 0.8333, 0.3887], ["C", 0.5, 0.3333, 0.3887], ["C", 0.6667, 0.6667, 0.3887], ["C", 0.8333, 0.0, 0.3887], ["C", 0.6667, 0.1667, 0.3887], ["C", 0.8333, 0.5, 0.3887], ["C", 0.0, 0.8333, 0.3887], ["C", 0.0, 0.3333, 0.3887], ["H", 0.1667, 0.6667, 0.3638], ["H", 0.3333, 0.0, 0.3638], ["H", 0.1667, 0.1667, 0.3638], ["H", 0.3333, 0.5, 0.3638], ["H", 0.5, 0.8333, 0.3638], ["H", 0.5, 0.3333, 0.3638], ["H", 0.6667, 0.6667, 0.3638], ["H", 0.8333, 0.0, 0.3638], ["H", 0.6667, 0.1667, 0.3638], ["H", 0.8333, 0.5, 0.3638], ["H", 0.0, 0.8333, 0.3638], ["H", 0.0, 0.3333, 0.3638], ["Si", 0.0011, 0.5005, 0.0002], ["Si", 0.1675, 0.8349, 0.9998], ["Si", 0.9946, 0.9953, 0.9998], ["Si", 0.1688, 0.3414, 1.0], ["Si", 0.3343, 0.6685, 0.0008], ["Si", 0.3287, 0.1671, 0.9975], ["Si", 0.501, 0.5011, 0.9995], ["Si", 0.6641, 0.8332, 0.0016], ["Si", 0.5016, 0.0025, 0.9966], ["Si", 0.6675, 0.332, 0.9983], ["Si", 0.8353, 0.6651, 0.0003], ["Si", 0.8365, 0.1649, 0.9992], ["C", 0.1673, 0.6683, 0.0146], ["C", 0.3345, 0.0025, 0.0126], ["C", 0.1644, 0.1687, 0.0133], ["C", 0.3364, 0.5029, 0.0152], ["C", 0.4983, 0.8364, 0.0147], ["C", 0.499, 0.3324, 0.0127], ["C", 0.6682, 0.6663, 0.0143], ["C", 0.8313, 0.9978, 0.0155], ["C", 0.6674, 0.166, 0.0132], ["C", 0.8329, 0.4977, 0.0144], ["C", 0.001, 0.8323, 0.0148], ["C", 0.0003, 0.3348, 0.0146], ["Si", 0.1668, 0.6672, 0.0586], ["Si", 0.3339, 0.0006, 0.0576], ["Si", 0.1664, 0.1672, 0.0578], ["Si", 0.334, 0.5004, 0.0588], ["Si", 0.4996, 0.8346, 0.0585], ["Si", 0.4995, 0.3328, 0.0577], ["Si", 0.667, 0.6665, 0.0585], ["Si", 0.833, 0.9998, 0.0588], ["Si", 0.6665, 0.1662, 0.0577], ["Si", 0.833, 0.4991, 0.0584], ["Si", 0.0003, 0.8332, 0.0586], ["Si", 0.9998, 0.3334, 0.0585], ["C", 0.1667, 0.5, 0.0731], ["C", 0.3333, 0.8333, 0.0731], ["C", 0.1667, 1.0, 0.0731], ["C", 0.3333, 0.3333, 0.0731], ["C", 0.5, 0.6667, 0.0731], ["C", 0.5, 0.1667, 0.0731], ["C", 0.6667, 0.5, 0.0731], ["C", 0.8333, 0.8333, 0.0731], ["C", 0.6667, 1.0, 0.0731], ["C", 0.8333, 0.3333, 0.0731], ["C", 0.0, 0.6667, 0.0731], ["C", 0.0, 0.1667, 0.0731], ["Si", 0.1667, 0.5, 0.1172], ["Si", 0.3333, 0.8333, 0.1172], ["Si", 0.1667, 1.0, 0.1172], ["Si", 0.3333, 0.3333, 0.1172], ["Si", 0.5, 0.6667, 0.1172], ["Si", 0.5, 0.1667, 0.1172], ["Si", 0.6667, 0.5, 0.1172], ["Si", 0.8333, 0.8333, 0.1172], ["Si", 0.6667, 1.0, 0.1172], ["Si", 0.8333, 0.3333, 0.1172], ["Si", 0.0, 0.6667, 0.1172], ["Si", 0.0, 0.1667, 0.1172], ["C", 0.1667, 0.6667, 0.1319], ["C", 0.3333, 0.0, 0.1319], ["C", 0.1667, 0.1667, 0.1319], ["C", 0.3333, 0.5, 0.1319], ["C", 0.5, 0.8333, 0.1319], ["C", 0.5, 0.3333, 0.1319], ["C", 0.6667, 0.6667, 0.1319], ["C", 0.8333, 0.0, 0.1319], ["C", 0.6667, 0.1667, 0.1319], ["C", 0.8333, 0.5, 0.1319], ["C", 0.0, 0.8333, 0.1319], ["C", 0.0, 0.3333, 0.1319], ["Si", 0.1667, 0.6667, 0.1758], ["Si", 0.3333, 0.0, 0.1758], ["Si", 0.1667, 0.1667, 0.1758], ["Si", 0.3333, 0.5, 0.1758], ["Si", 0.5, 0.8333, 0.1758], ["Si", 0.5, 0.3333, 0.1758], ["Si", 0.6667, 0.6667, 0.1758], ["Si", 0.8333, 0.0, 0.1758], ["Si", 0.6667, 0.1667, 0.1758], ["Si", 0.8333, 0.5, 0.1758], ["Si", 0.0, 0.8333, 0.1758], ["Si", 0.0, 0.3333, 0.1758], ["C", 1.0, 0.5, 0.1903], ["C", 0.1667, 0.8333, 0.1903], ["C", 0.0, 0.0, 0.1903], ["C", 0.1667, 0.3333, 0.1903], ["C", 0.3333, 0.6667, 0.1903], ["C", 0.3333, 0.1667, 0.1903], ["C", 0.5, 0.5, 0.1903], ["C", 0.6667, 0.8333, 0.1903], ["C", 0.5, 1.0, 0.1903], ["C", 0.6667, 0.3333, 0.1903], ["C", 0.8333, 0.6667, 0.1903], ["C", 0.8333, 0.1667, 0.1903], ["Si", 1.0, 0.5, 0.2344], ["Si", 0.1667, 0.8333, 0.2344], ["Si", 0.0, 0.0, 0.2344], ["Si", 0.1667, 0.3333, 0.2344], ["Si", 0.3333, 0.6667, 0.2344], ["Si", 0.3333, 0.1667, 0.2344], ["Si", 0.5, 0.5, 0.2344], ["Si", 0.6667, 0.8333, 0.2344], ["Si", 0.5, 1.0, 0.2344], ["Si", 0.6667, 0.3333, 0.2344], ["Si", 0.8333, 0.6667, 0.2344], ["Si", 0.8333, 0.1667, 0.2344], ["C", 0.1667, 0.6667, 0.2491], ["C", 0.3333, 0.0, 0.2491], ["C", 0.1667, 0.1667, 0.2491], ["C", 0.3333, 0.5, 0.2491], ["C", 0.5, 0.8333, 0.2491], ["C", 0.5, 0.3333, 0.2491], ["C", 0.6667, 0.6667, 0.2491], ["C", 0.8333, 0.0, 0.2491], ["C", 0.6667, 0.1667, 0.2491], ["C", 0.8333, 0.5, 0.2491], ["C", 0.0, 0.8333, 0.2491], ["C", 0.0, 0.3333, 0.2491], ["H", 0.1667, 0.6667, 0.274], ["H", 0.3333, 0.0, 0.274], ["H", 0.1667, 0.1667, 0.274], ["H", 0.3333, 0.5, 0.274], ["H", 0.5, 0.8333, 0.274], ["H", 0.5, 0.3333, 0.274], ["H", 0.6667, 0.6667, 0.274], ["H", 0.8333, 0.0, 0.274], ["H", 0.6667, 0.1667, 0.274], ["H", 0.8333, 0.5, 0.274], ["H", 0.0, 0.8333, 0.274], ["H", 0.0, 0.3333, 0.274], ["O", 0.6004, 0.2714, 0.8341], ["O", 0.5223, 0.9421, 0.8857], ["Ti", 0.9316, 0.2235, 0.8726], ["Ti", 0.4848, 0.9643, 0.7738], ["O", 0.1595, 0.0466, 0.9015], ["Ti", 0.5121, 0.6386, 0.8127], ["O", 0.1747, 0.3657, 0.962], ["O", 0.076, 0.3418, 0.9055], ["O", 0.4746, 0.4273, 0.8057], ["O", 0.6293, 0.8386, 0.8383], ["O", 0.743, 0.4718, 0.8952], ["O", 0.0936, 0.2433, 0.7885], ["O", 0.5078, 0.5918, 0.8542], ["O", 0.8564, 0.1951, 0.6752], ["Y", 0.8288, 0.0157, 0.7048], ["O", 0.0162, 0.5175, 0.9618], ["O", 0.645, 0.8501, 0.6759], ["O", 0.091, 0.6971, 0.8433], ["O", 0.6297, 0.9498, 0.7357], ["O", 0.9231, 0.0793, 0.8414], ["Y", 0.0359, 0.0064, 0.7782], ["Ti", 0.1579, 0.5025, 0.9288], ["O", 0.3362, 0.6634, 0.9623], ["Ti", 0.0001, 0.3628, 0.7029], ["Ti", 0.6848, 0.3109, 0.9182], ["O", 0.088, 0.9613, 0.8283], ["O", 0.3478, 0.5975, 0.9081], ["O", 0.5626, 0.0247, 0.8115], ["Ti", 0.4935, 0.6594, 0.9398], ["O", 0.0742, 0.5929, 0.9081], ["Ti", 0.5301, 0.0814, 0.8566], ["O", 0.3117, 0.1602, 0.9592], ["O", 0.3555, 0.8456, 0.7313], ["O", 0.5032, 0.0062, 0.9579], ["O", 0.8413, 0.6598, 0.6768], ["Ti", 0.8215, 0.6274, 0.7699], ["Ti", 0.1396, 0.5325, 0.8338], ["O", 0.8012, 0.9581, 0.7837], ["O", 0.9245, 0.4375, 0.8507], ["O", 0.3181, 0.6826, 0.8502], ["Y", 0.3492, 0.4399, 0.7081], ["O", 0.9784, 0.7747, 0.7855], ["Ti", 0.1864, 0.8685, 0.8231], ["Ti", 0.2648, 0.3207, 0.8187], ["O", 0.6659, 0.6677, 0.7839], ["O", 0.5075, 0.5074, 0.6744], ["Ti", 0.4787, 0.7431, 0.8737], ["O", 0.6687, 0.4712, 0.7387], ["Ti", 0.9978, 0.3139, 0.7684], ["Y", 0.5447, 0.4103, 0.8605], ["O", 0.4953, 0.7773, 0.7836], ["O", 0.9773, 0.7569, 0.9032], ["Y", 0.6973, 0.0027, 0.9279], ["Ti", 0.4722, 0.8181, 0.7031], ["Ti", 0.9205, 0.6079, 0.8717], ["O", 0.1173, 0.9639, 0.7319], ["Y", 0.3397, 0.0498, 0.7123], ["O", 0.6402, 0.8232, 0.9637], ["Ti", 0.7856, 0.4799, 0.7084], ["O", 0.826, 0.6754, 0.8525], ["O", 0.8505, 0.6568, 0.9623], ["O", 0.5033, 0.5166, 0.9609], ["O", 0.4875, 0.1297, 0.7581], ["O", 0.1549, 0.4608, 0.7333], ["O", 0.9387, 0.6571, 0.7302], ["O", 0.9751, 0.9684, 0.6764], ["O", 0.1563, 0.3459, 0.6761], ["O", 0.8263, 0.2259, 0.7915], ["O", 0.4783, 0.9825, 0.6777], ["Ti", 0.7511, 0.0157, 0.8198], ["O", 0.6153, 0.7683, 0.9073], ["O", 0.6697, 0.333, 0.9601], ["O", 0.9682, 0.1977, 0.7331], ["O", 0.8695, 0.3764, 0.7277], ["O", 0.994, 0.4956, 0.6754], ["O", 0.1633, 0.8295, 0.96], ["O", 0.7843, 0.4742, 0.7949], ["O", 0.0665, 0.5008, 0.7923], ["O", 0.2913, 0.8581, 0.7883], ["O", 0.4766, 0.6686, 0.7297], ["O", 0.8176, 0.8271, 0.7323], ["O", 0.7877, 0.2331, 0.9061], ["Ti", 0.7874, 0.3365, 0.8192], ["Y", 0.265, 0.6481, 0.7639], ["O", 0.3124, 0.285, 0.8547], ["O", 0.9011, 0.0672, 0.899], ["O", 0.983, 0.9817, 0.9627], ["O", 0.3074, 0.524, 0.805], ["Ti", 0.6549, 0.798, 0.7552], ["Ti", 0.9922, 0.8202, 0.7055], ["Ti", 0.0042, 0.6804, 0.9392], ["O", 0.847, 0.1545, 0.9621], ["O", 0.333, 0.1807, 0.676], ["O", 0.1087, 0.3564, 0.8458], ["O", 0.5124, 0.1963, 0.8947], ["Ti", 0.4533, 0.2817, 0.7725], ["O", 0.7509, 0.1608, 0.85], ["O", 0.3433, 0.6721, 0.6762], ["O", 0.1514, 0.848, 0.6783], ["Y", 0.964, 0.9249, 0.8718], ["Y", 0.0959, 0.1636, 0.9333], ["Y", 0.3228, 0.0211, 0.924], ["O", 0.6758, 0.3503, 0.6766], ["O", 0.2864, 0.1714, 0.7936], ["O", 0.3416, 0.9866, 0.849], ["O", 0.3674, 0.2842, 0.7381]]}, "structure_after_r2scan": {"lattice_angstrom": [[9.228, 5.328, 0.0], [-9.228, 5.328, 0.0], [0.0, 0.0, 42.97]], "sites_fractional": [["Si", 0.9991, 0.5003, 0.6371], ["Si", 0.166, 0.8364, 0.6391], ["Si", 0.9973, 0.9947, 0.6383], ["Si", 0.1654, 0.3341, 0.6372], ["Si", 0.3332, 0.6651, 0.6373], ["Si", 0.3344, 0.1716, 0.6391], ["Si", 0.503, 0.5019, 0.6374], ["Si", 0.6621, 0.8334, 0.6375], ["Si", 0.4972, 0.9972, 0.6393], ["Si", 0.6673, 0.3357, 0.6388], ["Si", 0.8343, 0.665, 0.6383], ["Si", 0.8371, 0.1723, 0.6373], ["C", 0.1668, 0.6689, 0.6245], ["C", 0.3333, 0.0022, 0.6246], ["C", 0.1641, 0.1652, 0.6243], ["C", 0.3333, 0.4995, 0.6229], ["C", 0.4975, 0.8331, 0.6227], ["C", 0.5012, 0.3342, 0.6232], ["C", 0.6696, 0.6701, 0.6237], ["C", 0.8327, 0.001, 0.6241], ["C", 0.6654, 0.166, 0.6249], ["C", 0.833, 0.4998, 0.6229], ["C", 0.9998, 0.8318, 0.6232], ["C", 0.0012, 0.336, 0.6222], ["Si", 0.1666, 0.6673, 0.5796], ["Si", 0.3333, 0.0003, 0.5799], ["Si", 0.1661, 0.1661, 0.5797], ["Si", 0.3332, 0.4998, 0.5791], ["Si", 0.4994, 0.8333, 0.5791], ["Si", 0.5003, 0.3332, 0.5795], ["Si", 0.6676, 0.6674, 0.5795], ["Si", 0.8333, 0.0001, 0.5795], ["Si", 0.6659, 0.1663, 0.5799], ["Si", 0.833, 0.4999, 0.5792], ["Si", 0.0, 0.8329, 0.5793], ["Si", 0.0002, 0.3338, 0.5787], ["C", 0.1667, 0.5, 0.5646], ["C", 0.3333, 0.8333, 0.5646], ["C", 0.1667, 1.0, 0.5646], ["C", 0.3333, 0.3333, 0.5646], ["C", 0.5, 0.6667, 0.5646], ["C", 0.5, 0.1667, 0.5646], ["C", 0.6667, 0.5, 0.5646], ["C", 0.8333, 0.8333, 0.5646], ["C", 0.6667, 1.0, 0.5646], ["C", 0.8333, 0.3333, 0.5646], ["C", 0.0, 0.6667, 0.5646], ["C", 0.0, 0.1667, 0.5646], ["Si", 0.1667, 0.5, 0.5206], ["Si", 0.3333, 0.8333, 0.5206], ["Si", 0.1667, 1.0, 0.5206], ["Si", 0.3333, 0.3333, 0.5206], ["Si", 0.5, 0.6667, 0.5206], ["Si", 0.5, 0.1667, 0.5206], ["Si", 0.6667, 0.5, 0.5206], ["Si", 0.8333, 0.8333, 0.5206], ["Si", 0.6667, 1.0, 0.5206], ["Si", 0.8333, 0.3333, 0.5206], ["Si", 0.0, 0.6667, 0.5206], ["Si", 0.0, 0.1667, 0.5206], ["C", 0.1667, 0.6667, 0.5059], ["C", 0.3333, 0.0, 0.5059], ["C", 0.1667, 0.1667, 0.5059], ["C", 0.3333, 0.5, 0.5059], ["C", 0.5, 0.8333, 0.5059], ["C", 0.5, 0.3333, 0.5059], ["C", 0.6667, 0.6667, 0.5059], ["C", 0.8333, 0.0, 0.5059], ["C", 0.6667, 0.1667, 0.5059], ["C", 0.8333, 0.5, 0.5059], ["C", 0.0, 0.8333, 0.5059], ["C", 0.0, 0.3333, 0.5059], ["Si", 0.1667, 0.6667, 0.462], ["Si", 0.3333, 0.0, 0.462], ["Si", 0.1667, 0.1667, 0.462], ["Si", 0.3333, 0.5, 0.462], ["Si", 0.5, 0.8333, 0.462], ["Si", 0.5, 0.3333, 0.462], ["Si", 0.6667, 0.6667, 0.462], ["Si", 0.8333, 0.0, 0.462], ["Si", 0.6667, 0.1667, 0.462], ["Si", 0.8333, 0.5, 0.462], ["Si", 0.0, 0.8333, 0.462], ["Si", 0.0, 0.3333, 0.462], ["C", 1.0, 0.5, 0.4474], ["C", 0.1667, 0.8333, 0.4474], ["C", 0.0, 0.0, 0.4474], ["C", 0.1667, 0.3333, 0.4474], ["C", 0.3333, 0.6667, 0.4474], ["C", 0.3333, 0.1667, 0.4474], ["C", 0.5, 0.5, 0.4474], ["C", 0.6667, 0.8333, 0.4474], ["C", 0.5, 1.0, 0.4474], ["C", 0.6667, 0.3333, 0.4474], ["C", 0.8333, 0.6667, 0.4474], ["C", 0.8333, 0.1667, 0.4474], ["Si", 1.0, 0.5, 0.4034], ["Si", 0.1667, 0.8333, 0.4034], ["Si", 0.0, 0.0, 0.4034], ["Si", 0.1667, 0.3333, 0.4034], ["Si", 0.3333, 0.6667, 0.4034], ["Si", 0.3333, 0.1667, 0.4034], ["Si", 0.5, 0.5, 0.4034], ["Si", 0.6667, 0.8333, 0.4034], ["Si", 0.5, 1.0, 0.4034], ["Si", 0.6667, 0.3333, 0.4034], ["Si", 0.8333, 0.6667, 0.4034], ["Si", 0.8333, 0.1667, 0.4034], ["C", 0.1667, 0.6667, 0.3887], ["C", 0.3333, 0.0, 0.3887], ["C", 0.1667, 0.1667, 0.3887], ["C", 0.3333, 0.5, 0.3887], ["C", 0.5, 0.8333, 0.3887], ["C", 0.5, 0.3333, 0.3887], ["C", 0.6667, 0.6667, 0.3887], ["C", 0.8333, 0.0, 0.3887], ["C", 0.6667, 0.1667, 0.3887], ["C", 0.8333, 0.5, 0.3887], ["C", 0.0, 0.8333, 0.3887], ["C", 0.0, 0.3333, 0.3887], ["H", 0.1667, 0.6667, 0.3638], ["H", 0.3333, 0.0, 0.3638], ["H", 0.1667, 0.1667, 0.3638], ["H", 0.3333, 0.5, 0.3638], ["H", 0.5, 0.8333, 0.3638], ["H", 0.5, 0.3333, 0.3638], ["H", 0.6667, 0.6667, 0.3638], ["H", 0.8333, 0.0, 0.3638], ["H", 0.6667, 0.1667, 0.3638], ["H", 0.8333, 0.5, 0.3638], ["H", 0.0, 0.8333, 0.3638], ["H", 0.0, 0.3333, 0.3638], ["Si", 0.0008, 0.4984, 0.0006], ["Si", 0.1669, 0.8328, 0.0002], ["Si", 0.9943, 0.9945, 1.0], ["Si", 0.1678, 0.3385, 0.0002], ["Si", 0.3339, 0.6664, 0.001], ["Si", 0.3287, 0.1656, 0.9978], ["Si", 0.501, 0.4993, 0.0], ["Si", 0.6642, 0.8316, 0.0019], ["Si", 0.5019, 0.0007, 0.997], ["Si", 0.6675, 0.3304, 0.9981], ["Si", 0.8357, 0.6642, 0.0004], ["Si", 0.8348, 0.1629, 0.9993], ["C", 0.1671, 0.6666, 0.0146], ["C", 0.3342, 0.0007, 0.0126], ["C", 0.1644, 0.1671, 0.0134], ["C", 0.3357, 0.5008, 0.0151], ["C", 0.4982, 0.8345, 0.0147], ["C", 0.4993, 0.3309, 0.0126], ["C", 0.6684, 0.6652, 0.0143], ["C", 0.831, 0.9966, 0.0155], ["C", 0.667, 0.1651, 0.0133], ["C", 0.8325, 0.4964, 0.0143], ["C", 0.0009, 0.8315, 0.0148], ["C", 0.9996, 0.3326, 0.0146], ["Si", 0.1668, 0.6668, 0.0587], ["Si", 0.3337, 0.0002, 0.0577], ["Si", 0.1663, 0.1669, 0.0579], ["Si", 0.3338, 0.5, 0.0588], ["Si", 0.4995, 0.8343, 0.0585], ["Si", 0.4996, 0.3325, 0.0577], ["Si", 0.6672, 0.6663, 0.0586], ["Si", 0.8328, 0.9994, 0.0588], ["Si", 0.6665, 0.1661, 0.0577], ["Si", 0.8329, 0.4987, 0.0584], ["Si", 0.0002, 0.833, 0.0586], ["Si", 0.9995, 0.3329, 0.0585], ["C", 0.1667, 0.5, 0.0731], ["C", 0.3333, 0.8333, 0.0731], ["C", 0.1667, 1.0, 0.0731], ["C", 0.3333, 0.3333, 0.0731], ["C", 0.5, 0.6667, 0.0731], ["C", 0.5, 0.1667, 0.0731], ["C", 0.6667, 0.5, 0.0731], ["C", 0.8333, 0.8333, 0.0731], ["C", 0.6667, 1.0, 0.0731], ["C", 0.8333, 0.3333, 0.0731], ["C", 0.0, 0.6667, 0.0731], ["C", 0.0, 0.1667, 0.0731], ["Si", 0.1667, 0.5, 0.1172], ["Si", 0.3333, 0.8333, 0.1172], ["Si", 0.1667, 1.0, 0.1172], ["Si", 0.3333, 0.3333, 0.1172], ["Si", 0.5, 0.6667, 0.1172], ["Si", 0.5, 0.1667, 0.1172], ["Si", 0.6667, 0.5, 0.1172], ["Si", 0.8333, 0.8333, 0.1172], ["Si", 0.6667, 1.0, 0.1172], ["Si", 0.8333, 0.3333, 0.1172], ["Si", 0.0, 0.6667, 0.1172], ["Si", 0.0, 0.1667, 0.1172], ["C", 0.1667, 0.6667, 0.1319], ["C", 0.3333, 0.0, 0.1319], ["C", 0.1667, 0.1667, 0.1319], ["C", 0.3333, 0.5, 0.1319], ["C", 0.5, 0.8333, 0.1319], ["C", 0.5, 0.3333, 0.1319], ["C", 0.6667, 0.6667, 0.1319], ["C", 0.8333, 0.0, 0.1319], ["C", 0.6667, 0.1667, 0.1319], ["C", 0.8333, 0.5, 0.1319], ["C", 0.0, 0.8333, 0.1319], ["C", 0.0, 0.3333, 0.1319], ["Si", 0.1667, 0.6667, 0.1758], ["Si", 0.3333, 0.0, 0.1758], ["Si", 0.1667, 0.1667, 0.1758], ["Si", 0.3333, 0.5, 0.1758], ["Si", 0.5, 0.8333, 0.1758], ["Si", 0.5, 0.3333, 0.1758], ["Si", 0.6667, 0.6667, 0.1758], ["Si", 0.8333, 0.0, 0.1758], ["Si", 0.6667, 0.1667, 0.1758], ["Si", 0.8333, 0.5, 0.1758], ["Si", 0.0, 0.8333, 0.1758], ["Si", 0.0, 0.3333, 0.1758], ["C", 1.0, 0.5, 0.1903], ["C", 0.1667, 0.8333, 0.1903], ["C", 0.0, 0.0, 0.1903], ["C", 0.1667, 0.3333, 0.1903], ["C", 0.3333, 0.6667, 0.1903], ["C", 0.3333, 0.1667, 0.1903], ["C", 0.5, 0.5, 0.1903], ["C", 0.6667, 0.8333, 0.1903], ["C", 0.5, 1.0, 0.1903], ["C", 0.6667, 0.3333, 0.1903], ["C", 0.8333, 0.6667, 0.1903], ["C", 0.8333, 0.1667, 0.1903], ["Si", 1.0, 0.5, 0.2344], ["Si", 0.1667, 0.8333, 0.2344], ["Si", 0.0, 0.0, 0.2344], ["Si", 0.1667, 0.3333, 0.2344], ["Si", 0.3333, 0.6667, 0.2344], ["Si", 0.3333, 0.1667, 0.2344], ["Si", 0.5, 0.5, 0.2344], ["Si", 0.6667, 0.8333, 0.2344], ["Si", 0.5, 1.0, 0.2344], ["Si", 0.6667, 0.3333, 0.2344], ["Si", 0.8333, 0.6667, 0.2344], ["Si", 0.8333, 0.1667, 0.2344], ["C", 0.1667, 0.6667, 0.2491], ["C", 0.3333, 0.0, 0.2491], ["C", 0.1667, 0.1667, 0.2491], ["C", 0.3333, 0.5, 0.2491], ["C", 0.5, 0.8333, 0.2491], ["C", 0.5, 0.3333, 0.2491], ["C", 0.6667, 0.6667, 0.2491], ["C", 0.8333, 0.0, 0.2491], ["C", 0.6667, 0.1667, 0.2491], ["C", 0.8333, 0.5, 0.2491], ["C", 0.0, 0.8333, 0.2491], ["C", 0.0, 0.3333, 0.2491], ["H", 0.1667, 0.6667, 0.274], ["H", 0.3333, 0.0, 0.274], ["H", 0.1667, 0.1667, 0.274], ["H", 0.3333, 0.5, 0.274], ["H", 0.5, 0.8333, 0.274], ["H", 0.5, 0.3333, 0.274], ["H", 0.6667, 0.6667, 0.274], ["H", 0.8333, 0.0, 0.274], ["H", 0.6667, 0.1667, 0.274], ["H", 0.8333, 0.5, 0.274], ["H", 0.0, 0.8333, 0.274], ["H", 0.0, 0.3333, 0.274], ["O", 0.5959, 0.2522, 0.8321], ["O", 0.5206, 0.9261, 0.8841], ["Ti", 0.9323, 0.2138, 0.8726], ["Ti", 0.487, 0.9453, 0.7727], ["O", 0.163, 0.0358, 0.9021], ["Ti", 0.5218, 0.6221, 0.8128], ["O", 0.1731, 0.3597, 0.962], ["O", 0.0777, 0.3341, 0.905], ["O", 0.4784, 0.4095, 0.8063], ["O", 0.6337, 0.8196, 0.8384], ["O", 0.7412, 0.4564, 0.8937], ["O", 0.0938, 0.2285, 0.788], ["O", 0.512, 0.5737, 0.8545], ["O", 0.8604, 0.1901, 0.6755], ["Y", 0.8292, 0.0075, 0.7044], ["O", 0.016, 0.5135, 0.962], ["O", 0.6465, 0.8435, 0.6758], ["O", 0.0915, 0.68, 0.8425], ["O", 0.6336, 0.935, 0.7365], ["O", 0.9251, 0.0682, 0.842], ["Y", 0.035, 0.9925, 0.7771], ["Ti", 0.1601, 0.4946, 0.929], ["O", 0.3363, 0.6599, 0.9623], ["Ti", 0.0086, 0.3565, 0.7022], ["Ti", 0.6837, 0.2983, 0.9179], ["O", 0.0862, 0.9476, 0.8276], ["O", 0.3491, 0.5853, 0.9085], ["O", 0.5649, 0.0023, 0.8117], ["Ti", 0.4935, 0.6546, 0.9406], ["O", 0.0767, 0.5851, 0.9084], ["Ti", 0.5212, 0.056, 0.8536], ["O", 0.3126, 0.1579, 0.9595], ["O", 0.3639, 0.8358, 0.7316], ["O", 0.5036, 0.002, 0.9581], ["O", 0.8494, 0.6588, 0.6767], ["Ti", 0.8318, 0.6139, 0.7693], ["Ti", 0.1436, 0.5204, 0.8333], ["O", 0.8036, 0.9432, 0.7843], ["O", 0.926, 0.4215, 0.8508], ["O", 0.3195, 0.6624, 0.8504], ["Y", 0.3524, 0.4162, 0.7075], ["O", 0.9973, 0.7641, 0.7855], ["Ti", 0.1696, 0.842, 0.8191], ["Ti", 0.2612, 0.3057, 0.8186], ["O", 0.6774, 0.654, 0.7838], ["O", 0.5095, 0.508, 0.6744], ["Ti", 0.4842, 0.7294, 0.8736], ["O", 0.6941, 0.481, 0.7375], ["Ti", 0.9995, 0.3027, 0.7679], ["Y", 0.5379, 0.3853, 0.8609], ["O", 0.5039, 0.7584, 0.7839], ["O", 0.9761, 0.7443, 0.9028], ["Y", 0.7012, 0.9963, 0.928], ["Ti", 0.4748, 0.8043, 0.7022], ["Ti", 0.9217, 0.5962, 0.8718], ["O", 0.1288, 0.9626, 0.7317], ["Y", 0.3507, 0.0458, 0.7118], ["O", 0.6405, 0.8193, 0.9638], ["Ti", 0.806, 0.482, 0.7066], ["O", 0.8339, 0.6672, 0.8516], ["O", 0.8537, 0.6564, 0.9624], ["O", 0.5038, 0.5127, 0.9613], ["O", 0.4916, 0.112, 0.7597], ["O", 0.1636, 0.4457, 0.7326], ["O", 0.958, 0.6586, 0.7294], ["O", 0.9791, 0.9665, 0.6765], ["O", 0.1604, 0.3419, 0.6756], ["O", 0.8301, 0.2144, 0.7918], ["O", 0.4831, 0.9781, 0.678], ["Ti", 0.7532, 0.9998, 0.8205], ["O", 0.6156, 0.7597, 0.9074], ["O", 0.6696, 0.3287, 0.9597], ["O", 0.9698, 0.1884, 0.7327], ["O", 0.8827, 0.3758, 0.7281], ["O", 0.9944, 0.4907, 0.6757], ["O", 0.1625, 0.8245, 0.9603], ["O", 0.795, 0.4639, 0.7948], ["O", 0.0769, 0.4896, 0.7912], ["O", 0.2968, 0.8362, 0.788], ["O", 0.4813, 0.6555, 0.7289], ["O", 0.8296, 0.8239, 0.7327], ["O", 0.7897, 0.2241, 0.9055], ["Ti", 0.7874, 0.3198, 0.8197], ["Y", 0.2761, 0.6319, 0.763], ["O", 0.3065, 0.2655, 0.8543], ["O", 0.904, 0.0579, 0.8993], ["O", 0.9829, 0.9824, 0.9628], ["O", 0.3152, 0.5081, 0.8051], ["Ti", 0.6601, 0.7826, 0.7547], ["Ti", 0.0029, 0.8195, 0.7051], ["Ti", 0.0049, 0.6729, 0.9397], ["O", 0.8408, 0.1507, 0.9622], ["O", 0.3364, 0.1823, 0.6769], ["O", 0.1101, 0.3427, 0.8449], ["O", 0.5116, 0.1837, 0.8948], ["Ti", 0.4545, 0.2608, 0.7756], ["O", 0.7511, 0.1467, 0.8498], ["O", 0.3421, 0.668, 0.6758], ["O", 0.1592, 0.8481, 0.6781], ["Y", 0.9715, 0.9164, 0.8722], ["Y", 0.102, 0.1585, 0.9331], ["Y", 0.3274, 0.0148, 0.9258], ["O", 0.6815, 0.3496, 0.6768], ["O", 0.2825, 0.1539, 0.7934], ["O", 0.3371, 0.9658, 0.845], ["O", 0.3889, 0.2769, 0.7393]]}, "definitions": "The barrier for holes is the channel's valence edge less the insulator's, and that for electrons is the insulator's conduction edge less the channel's. By our own rule, the glass's valence edge passes over one filled level for every 20 anions, which in oxides usually puts it 0.2 to 0.7 eV under the highest, and with nitrogen can put it further. Its conduction edge passes over up to as many empty levels that are spread over fewer than ten atoms.", "run_times": ["r²SCAN and HSE06 on the channel's crystal (8 atoms): 8 s on 16 vCPUs (Intel Xeon).", "melt, quench and vibrations of the glass with PET-MAD, 6 runs (97 atoms): 1,514 to 4,468 s each on 4 vCPUs (AMD EPYC).", "r²SCAN relaxation of the glass in the DFT code, 6 runs (97 atoms): 209 to 408 s each on 16 vCPUs (AMD EPYC).", "levels of the glass in the DFT code, once with HSE06 and twice with dielectric-dependent PBE0, 6 runs (97 atoms): 216 to 552 s each on 16 vCPUs (AMD EPYC, Intel Xeon).", "melt and quench of the insulator on the channel with PET-MAD, 10 runs (274 atoms): 628 to 1,758 s each on 16 vCPUs (AMD EPYC, Intel Xeon).", "r²SCAN relaxation of the stack in the DFT code, 10 runs (370 atoms): 175 to 387 s each on 16 vCPUs (AMD EPYC, Intel Xeon)."]}